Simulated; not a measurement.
{"formula": "Ta2C", "space_group": "P-3m1", "property": "core-level shift in X-ray photoemission", "of": {"line": "C 1s", "reference": "graphite, in space group 194"}, "method": {"name": "r²SCAN without spin–orbit coupling, with a core electron lifted to the Fermi level on one atom in a supercell of 54 atoms, and the valence electrons relaxed (ΔSCF). Our own script subtracts the reference crystal's result", "program": "VASP 6.6.1", "known_error": "In our tests on 43 lines of metals it missed the measured shifts by 0.3 eV on average, and Pd's and Pt's in intermetallics were about 0.6 too high."}, "notes": ["A positive shift is a higher binding energy than the reference's. The initial-state part is from the level's depth in the ground state, and the screening part is positive where the hole is screened less well than in the reference. Satellites, vibrations and surfaces are left out.", "The level's depth is from the crystal's own cell, and the screening part from two runs of the supercell with the same settings, with the hole and without. There the hole's atom is a species of its own, and the others may have softer PAW files.", "The reference was calculated at its measured structure."], "caution": "The crystal's structure or ground state is in some doubt; see the notes after the results.", "structure": {"cell": {"a": 3.11, "c": 4.943}, "sites": [["Ta", "2d", "1/3", "2/3", 0.2534], ["C", "1a", 0, 0, 0]], "relaxed_in": "r²SCAN", "starting_structure": "a measured one from the Crystallography Open Database"}, "values": {"binding_energy_from_the_fermi_level_eV": 282.86, "binding_energy_shift_eV": -1.54, "initial_state_part_eV": -0.55, "screening_part_eV": -0.99, "counted_from": "the Fermi level", "reference_counted_from": "the Fermi level"}, "ground_state": {"method": "r²SCAN", "program": "our DFT code", "energy_above_hull_meV_per_atom": 0, "magnetic_order": "none"}, "notes_on_the_results": {"notes": ["The remaining notes are on the crystal's structure and ground state.", "Learned potentials relaxed some other structures of this formula and put them higher, and DFT didn't calculate them, so one may still be lower."]}, "run_times": {"this_property": ["VASP, r²SCAN ground state with its core levels, 2 runs: 23 s (4 atoms, 7,290 k-points) and 92 s (3 atoms, 6,174 k-points) on 16 vCPUs (AMD EPYC).", "VASP, r²SCAN ΔSCF core-level binding energy from a ground state and a core-hole run, 2 runs (48 k-points): 6.3 min (96 atoms) and 10 min (54 atoms) on 16 vCPUs (AMD EPYC).", "Together these used 4.9 vCPU-hours.", "Its runs, timed or not, include those on its reference."]}}